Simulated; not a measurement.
{"formula": "Sr2Au4Ge3As", "space_group": "P-4m2", "property": "relaxed structure and formation energy", "method": {"name": "r²SCAN", "program": "our DFT code", "known_error": "On alloys and other crystals with few anions or none in our tests, it missed measured formation enthalpies by 0.05 eV per atom and volumes by 1.5% on average. Its competing phases and elements may have used any of our builds. Put on one zero, their energies agreed within 0.13 meV per atom in nine of ten, but about one magnetic run in fifty ended in another state."}, "notes": ["A learned potential took the relaxation's first steps, and DFT finished it. No distortion of lower symmetry was looked for, except any that an order of spins or orbitals brings, so the crystal may be unstable against one.", "The values with spin–orbit coupling rest on a further run, with no atom moved. All the others leave it out. In our tests on six compounds, our DFT code and VASP differed by 0.01 eV per atom on average in the coupling's effect on the formation energy.", "The hull is built from a list of measured and predicted phases of these elements, in the same method. Most of those were relaxed by a learned potential and then loosely by DFT, which in a few left the potential's cell as it was.", "In our tests the cohesive energies of 22 transition metals missed by 0.4 eV per atom on average, and a compound carries its elements' errors in proportion.", "The states at the Fermi level are averaged over about 0.1 eV.", "A label such as Au1 counts that element's sites, in the structure's order.", "Our list of phases has no other structure of this formula, so none was compared."], "structure": {"cell": {"a": 4.538, "c": 10.551}, "sites": [["Sr", "2g", 0, 0.5, 0.2476], ["Au", "1a", 0, 0, 0], ["Au", "1b", 0.5, 0.5, 0], ["Au", "2g", 0, 0.5, 0.6327], ["Ge", "1c", 0.5, 0.5, 0.5], ["Ge", "2g", 0, 0.5, 0.8719], ["As", "1d", 0, 0, 0.5]], "relaxed_in": "r²SCAN", "before_relaxation": {"source": "a calculated one from the Alexandria database", "space_group": "P-4m2", "cell": {"a": 4.587, "c": 10.671}, "sites": [["Sr", "2g", 0, 0.5, 0.2469], ["Au", "1a", 0, 0, 0], ["Au", "1b", 0.5, 0.5, 0], ["Au", "2g", 0, 0.5, 0.6326], ["Ge", "1c", 0.5, 0.5, 0.5], ["Ge", "2g", 0, 0.5, 0.8715], ["As", "1d", 0, 0, 0.5]]}}, "values": {"formation_energy_eV_per_atom": -0.521, "energy_above_hull_meV_per_atom": 75, "cohesive_energy_eV_per_atom": 3.7, "band_gap_eV": 0.0, "states_at_fermi_level_per_eV_per_atom": 0.39, "unenhanced_sommerfeld_coefficient_mJ_per_K2_per_mol_of_atoms": 0.91, "density_g_per_cm3": 9.6, "volume_Å3_per_atom": 21.72, "magnetic_order": "none", "formation_energy_with_spin_orbit_eV_per_atom": -0.538, "band_gap_with_spin_orbit_eV": 0.0, "states_at_fermi_level_with_spin_orbit_per_eV_per_atom": 0.38, "dimensions_of_bonding": 3, "is_polar": false, "nearest_neighbours_Å": {"Au–Ge": 2.52, "Au–As": 2.67, "Sr–Ge": 3.45}, "neighbours": {"Sr": "6 Ge (4 at 3.45 and 2 at 3.50 Å), 8 Au (4 at 3.45 and 4 at 3.46 Å) and 2 As at 3.50 Å [1 more Ge at 3.96 Å]", "Au1 and Au2": "4 Ge at 2.64 Å, 4 Au at 3.21 Å and 4 Sr at 3.46 Å", "Au3": "3 Ge (1 at 2.52 and 2 at 2.67 Å), 2 As at 2.67 Å and 4 Sr at 3.45 Å", "Ge1": "4 Au at 2.67 Å, 4 As at 3.21 Å and 4 Sr at 3.50 Å", "Ge2": "5 Au (1 at 2.52 and 4 at 2.64 Å) and 4 Sr at 3.45 Å [1 more Sr at 3.96 Å]", "As": "4 Au at 2.67 Å, 4 Ge at 3.21 Å and 4 Sr at 3.50 Å"}, "lowest_mixture_of_other_formulas": [{"formula": "SrAu3Ge", "space_group": "P4/nmm", "share_of_atoms": 0.5, "formation_energy_eV_per_atom": -0.554, "structure_is_from": "the Materials Project"}, {"formula": "SrAuAs", "space_group": "P6_3/mmc", "share_of_atoms": 0.3, "formation_energy_eV_per_atom": -1.062, "structure_is_from": "the Materials Project"}, {"formula": "Ge", "share_of_atoms": 0.2}], "energy_above_that_mixture_meV_per_atom": 75}, "notes_on_the_results": {"notes": ["Through its 4 As, Ge1 shares edges with 4 Ge, and corners with 4 Ge (Ge–As–Ge 180°). That count leaves out Sr and Au.", "The formation energy is relative to fcc Sr (ferromagnetic in r²SCAN, unlike the real metal; the moments lower that metal by about 8 meV per Sr atom), fcc Au, diamond Ge and black As (not its usual form).", "No lower state came from starting with parallel spins."]}, "run_times": {"relaxation_and_ground_state": ["The learned potential PET-MAD, first guess at the structure, which DFT may not use (10 atoms): 14 s on 4 vCPUs (AMD EPYC).", "Our DFT code, r²SCAN single point, 5 runs (10 atoms): from 11 s (144 k-points, light settings) to 25 s (384 k-points) on 4 vCPUs (AMD EPYC), summing to 97 s.", "Our DFT code, r²SCAN relaxation (10 atoms, 192 k-points, 4 steps): 8 s on 16 vCPUs (AMD EPYC).", "Our DFT code, r²SCAN single point with band energies (10 atoms, 196 k-points, bands at 121 k-points): 17 s on 16 vCPUs (AMD EPYC).", "Our DFT code, r²SCAN single point with density of states (10 atoms, 147 k-points, 1,176-point k-mesh for the density of states): 18 s on 16 vCPUs (AMD EPYC).", "Our DFT code, r²SCAN+SOC single point with density of states (10 atoms, 147 k-points, 1,176-point k-mesh for the density of states): 59 s on 16 vCPUs (AMD EPYC).", "Together these used 35 vCPU-minutes."]}}